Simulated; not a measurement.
{"formula": "PtAgSb6", "space_group": "C2/m", "property": "orbital make-up of the electronic states", "method": {"name": "r²SCAN+rVV10, with Löwdin's projections of the states", "program": "our DFT code", "known_error": "In our tests on 61 crystals, our DFT code and VASP agreed within 0.05 eV on a centre and 1 point on a share nine times in ten, but another choice of orbitals often changes a share by 10 to 60% of itself, and typically moves a centre by 0.1 eV, or by 0.3 for an early metal's d and 0.7 for a metal's p."}, "notes": ["Our DFT code projects the states on free atoms' orbitals, made orthogonal by Löwdin's method, and our own script averages over energy, so counts and shares are approximate.", "A shell's centre is the mean energy of the middle 80% of its filled states, over all its element's atoms, and its marks are the means around their 10% and 90% points. Its count includes its share of the bonds, so a formally empty shell has one too.", "Energies are from the Fermi level, and states are counted down to −12 eV, or −17 for Sb 5s and Sb 5p. A shell may have gaps between its marks, so its centre is a mean and needn't be a level. Weight in a distant band can pull a mark far out, and the centre too.", "Densities of states are of both spins, and are converged to about 5%, except beside narrow peaks and in dips. Those at the Fermi level are averaged over about 0.1 eV, so beside a steep edge they take in its tail.", "The rest of the states lies in shells that aren't named, such as most elements' outer s, or in no orbital, as between the atoms. Most metals' empty p shells aren't projected on, so their neighbours' counts and shares take in part of that weight.", "These states are calculated without spin–orbit coupling, which would split Pt 5d and Sb 5p."], "values": {"filled_shells": {"Pt 5d": {"electrons_per_atom": 9.0, "centre_eV": -4.24, "lower_mark_eV": -6.0, "upper_mark_eV": -2.5}, "Ag 4d": {"electrons_per_atom": 9.7, "centre_eV": -5.46, "lower_mark_eV": -6.1, "upper_mark_eV": -4.3}, "Sb 5s": {"electrons_per_atom": 1.8, "centre_eV": -9.55, "lower_mark_eV": -12.0, "upper_mark_eV": -4.0}, "Sb 5p": {"electrons_per_atom": 3.3, "centre_eV": -3.46, "lower_mark_eV": -7.4, "upper_mark_eV": -1.0}}, "states_at_the_fermi_level_per_eV_per_atom": 0.43, "mean_states_per_eV_per_atom_in_ranges_from_the_fermi_level": {"−1.5 to 0 eV": 0.34, "−0.3 to 0 eV": 0.41, "0 to 0.3 eV": 0.47, "0 to 1.5 eV": 0.43}, "shares_at_the_fermi_level_percent": {"Sb 5p": 69, "Sb 5s": 12, "Pt 5d": 10, "Ag 4d": 5, "the rest": 5}, "states_at_the_fermi_level_per_eV_per_atom_of_its_element": {"Pt 5d": 0.33, "Ag 4d": 0.16, "Sb 5s": 0.067, "Sb 5p": 0.39}}, "structure": {"cell": {"a": 13.483, "b": 9.533, "c": 9.648, "beta": 134.26}, "sites": [["Pt", "4e", 0.25, 0.25, 0], ["Ag", "4f", 0.25, 0.25, 0.5], ["Sb", "4i", 0.1395, 0, 0.2917], ["Sb", "4i", 0.1607, 0, 0.0126], ["Sb", "8j", 0.0064, 0.3475, 0.8557], ["Sb", "8j", 0.15, 0.1523, 0.6591]], "relaxed_in": "r²SCAN+rVV10", "starting_structure": "a calculated one from the Alexandria database"}, "ground_state": {"method": "r²SCAN+rVV10", "program": "our DFT code", "energy_above_hull_meV_per_atom": 120, "magnetic_order": "none"}, "notes_on_the_results": {"notes": ["Within 1.5 eV of the Fermi level the density of states, per eV and atom and averaged over about 0.1 eV, is highest (0.62) at +1.45 eV. Within 1.5 eV of the Fermi level it is lowest (0.22) at −1.40 eV."]}, "run_times": {"this_property": ["Our DFT code, r²SCAN+rVV10 single point with density of states (16 atoms, 6×6×6 k-mesh, 10×10×10 k-mesh for the density of states): 78 s on 16 vCPUs (AMD EPYC)."]}}